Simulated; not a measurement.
{"formula": "FeOCl", "space_group": "Pmmn", "property": "a U for most anions' p and metals' d shells, and the gap", "method": {"name": "ACBN0, starting from the crystal as relaxed in r²SCAN+U+rVV10 (U = 2.5 eV on Fe)", "program": "Octopus 16.4; Quantum ESPRESSO 7.5", "run_in": "PBEsol+U by ACBN0", "as_run": ["Octopus calculated a U, less its J, for each shell below, from its own orbitals and occupations by ACBN0, self-consistently in PBEsol, starting from the ground state's magnetic order, without spin–orbit coupling and with no atom moved."], "by_quantity": ["band gap: PBEsol with ACBN0's U's"], "in_general": "ACBN0 gives most anions' p shells and most metals' filled or filling d shells a U, from their Hartree–Fock energy, self-consistently in PBEsol without spin–orbit coupling. Its orbitals aren't orthogonalised, which can change gaps by 1 eV. A magnet starts from its ground state's order, and its orbitals' states aren't searched. On 67 crystals, four magnetic, our tests missed measured gaps by 0.5 eV on average, and by up to 2.4. Octopus calculates the U's and the bands, and Quantum ESPRESSO checks the gap with the same U's. Our own scripts read the gaps from them."}, "notes": ["Octopus calculated a U, less its J, for each shell below, from its own orbitals and occupations by ACBN0, self-consistently in PBEsol, starting from the ground state's magnetic order, without spin–orbit coupling and with no atom moved.", "The band edges were sought on the k-mesh, and at the ground state's own edges and nearest valleys."], "values": {"band_gap_by_ACBN0_in_eV": 2.18, "mean_U_of_the_most_electronegative_anion's_p_shell_by_ACBN0_in_eV": 2.5}, "structure": {"origin_choice": 2, "cell": {"a": 3.297, "b": 3.779, "c": 7.9}, "sites": [["Fe", "2a", 0.25, 0.25, 0.1155], ["O", "2b", 0.25, 0.75, 0.048], ["Cl", "2b", 0.25, 0.75, 0.668]], "relaxed_in": "r²SCAN+U+rVV10 (U = 2.5 eV on Fe)", "starting_structure": "a measured one from the Crystallography Open Database"}, "notes_on_the_results": {"notes": ["Hubbard U: Fe 3d 7.34, Cl 3p 2.31 and O 2p 2.46 eV. No other shell gets one. A state counts towards a U by its share on that shell, so the U is smaller, often by half, where the shell's band mixes with another.", "Band gap: those U's give 2.18 eV (Quantum ESPRESSO, which checks it, gives 2.20 eV). In plain PBEsol, on the same structure, the gap is 0.39 eV.", "Moments in those shells, with the ground state's in atomic spheres after them: Fe 3d 3.95 (3.89) μB."]}, "run_times": {"this_calculation": ["Octopus, PBEsol ACBN0 self-consistent DFT+U ground state with a second run without U (12 atoms, 16 k-points, 20×46×48 real-space grid, spin-polarised): 43 min on 16 vCPUs (Intel Xeon)."]}}